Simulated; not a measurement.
{"material": "amorphous SiO₂/largely crystalline HfO₂ with an oxide layer of 75% Ga and 25% Tl", "family": "dipole layers between amorphous silica and largely crystalline hafnia", "design": {"dopant": "Tl", "codopant": "Ga", "share": 75}, "added_cations_1e14_per_cm2": {"Ga": 5.44, "Tl": 1.81}, "method": "Learned potentials made this structure. NEP89 quenched the two films, and PET-MAD relaxed them, and then, with every mass set to 25 u, melted the middle of the stack at 5000 K, held it at 3200 K for 4.5 ps, cooled it to 1400 K in 9 ps and then to 100 K, and relaxed it. r²SCAN at 500 eV (PAW, Γ point, dipole correction) then relaxed it for up to 12 steps, towards 0.12 eV/Å. Atoms tagged 0 stayed where the potentials put them, and those tagged 2 moved as one body. The undoped stacks' and crystalline oxides' values were calculated beforehand in the DFT code, with the same PAW files. A threshold shift is the vacuum step of a blank, which is the same stack with a layer of HfO₂, less this stack's.", "check_against_measurements": "This method missed its check: for six elements, differences between mean shifts were 0.32 V off, where 0.25 was allowed and predicting no change gives 0.44. That supports a large change's direction, and not its size. The other quantities are unchecked. No measured shift was compared for Ga. No measured shift was compared for Tl.", "limits": "There is no silicon channel, gate metal or fixed charge, and the layer was put at the interface by hand. The potentials have no explicit long-range electrostatics. PET-MAD's energies favour large dipoles more than r²SCAN's do, so it probably exaggerates differences between layers. The slab's free faces can set its gap. The melt's height is fixed by an assumed volume for each oxide, which the added thickness mostly repeats.", "note": "This is one small glass. Its step scatters from glass to glass by 0.6 to 1.2 V, depending on the layer, so only the mean of many is a prediction. A state's shares are as the DFT code divides it among the atoms, and another division would give other shares.", "zero_of_the_shifts": "The blank only adds HfO₂ to HfO₂, which should shift nothing, yet its vacuum step lies 0.26 ± 0.05 V from that of the stack with no layer, for an unknown cause. So the zero of these shifts is unsure by about that much, and those from the blank were mostly more negative than the measured ones.", "threshold_shift_of_all_cells_V": {"mean": -0.435, "standard_error": 0.077, "cells": 125, "mean_from_the_stack_with_no_layer": -0.174}, "r2SCAN": {"vacuum_step_hafnia_less_silica_eV": -1.396, "slab_gap_eV": 3.995, "highest_filled_state_shares": {"O": 0.94, "Si": 0.0, "Hf": 0.05, "Ga": 0.0, "Tl": 0.0}, "lowest_empty_state_shares": {"O": 0.51, "Si": 0.02, "Hf": 0.04, "Ga": 0.35, "Tl": 0.07}, "threshold_shift_V": -0.223, "largest_force_left_eV_per_angstrom": 0.099, "dopants": {"Ga": {"effective_coordination_number": 4.05, "oxygen_bond_angstrom": 1.876, "share_of_its_oxygens_on_Si": 0.4, "share_of_its_oxygens_on_Hf": 0.55}, "Tl": {"effective_coordination_number": 4.55, "oxygen_bond_angstrom": 2.808, "share_of_its_oxygens_on_Si": 0.91, "share_of_its_oxygens_on_Hf": 0.36}}, "Si_O_Si_bridges": 41, "oxygens_on_one_Si": 14, "O_O_bonds": 0}, "structure_from_the_learned_potentials": {"cell_angstrom": [10.5, 10.5, 29.0], "elements": "O O O O O O Si Si O Si Si O Si Si O O O Si O O O O O Si O Si O O O O O O Si O O Si Si Si O Si O O O O Si O O O Si O O Si Si Si O Si O O O Si O Si O O O Si O O O Si O O O Hf O Hf O O Hf O O O O O Hf Hf O O O O O O Hf O Hf O O O O Hf O O O O O O Hf Hf Hf Hf O O Hf O O O Hf Hf O O O Hf O O O Hf Hf Hf O Hf O O O Hf Hf O O Hf O O O O O Hf O Ga O O Ga O Tl O Ga O Ga Tl O Ga O Ga O O", "tags": "010010110101110000001111100001100101110110010101000011100010001111111111211221122212122212112112111122211112121122222122212122222121121112112111111111111111111111", "positions_angstrom": [[6.141, 8.973, 7.478], [8.844, 7.461, 11.032], [9.391, 1.949, 9.238], [10.166, 5.298, 6.432], [0.805, 7.636, 10.027], [6.963, 2.756, 8.59], [8.337, 3.193, 9.346], [10.266, 0.122, 12.296], [1.742, 6.793, 5.66], [4.499, 8.872, 10.669], [8.683, 5.002, 7.038], [8.968, 0.418, 11.327], [8.583, 3.751, 12.357], [3.49, 9.642, 13.219], [5.403, 3.307, 6.633], [3.148, 7.397, 7.837], [1.824, 9.548, 8.161], [3.17, 6.574, 6.432], [3.683, 3.306, 8.61], [4.172, 9.455, 9.227], [6.751, 7.311, 12.727], [8.053, 5.42, 17.799], [8.757, 0.98, 16.012], [3.42, 3.4, 10.222], [6.701, 5.86, 10.578], [0.199, 6.823, 6.182], [8.494, 9.266, 6.754], [4.538, 7.1, 5.704], [6.724, 8.22, 5.183], [1.82, 3.386, 10.611], [7.707, 3.118, 13.54], [7.877, 6.436, 6.817], [0.592, 8.653, 8.748], [4.112, 4.814, 10.737], [10.077, 9.801, 9.231], [9.032, 0.419, 9.711], [10.432, 7.666, 11.409], [7.375, 1.632, 16.439], [7.638, 0.006, 8.992], [7.683, 6.53, 11.673], [4.758, 8.71, 13.709], [3.407, 5.007, 6.684], [8.854, 4.558, 8.611], [10.185, 3.422, 12.414], [5.357, 8.448, 6.121], [8.418, 5.355, 12.473], [4.016, 9.436, 6.463], [5.849, 9.375, 11.433], [8.147, 7.855, 5.972], [7.968, 3.675, 6.353], [6.979, 1.038, 6.645], [7.304, 10.127, 7.466], [1.128, 2.791, 11.988], [5.179, 5.843, 10.054], [4.83, 2.965, 14.428], [4.506, 4.257, 7.599], [0.11, 7.644, 7.584], [5.345, 5.358, 8.513], [7.285, 9.662, 13.778], [3.329, 9.028, 7.911], [9.567, 7.525, 5.204], [6.842, 2.643, 6.98], [8.011, 3.358, 10.902], [9.946, 0.263, 13.851], [3.272, 9.3, 11.654], [6.229, 8.821, 12.947], [4.544, 7.267, 10.461], [2.123, 9.417, 13.989], [4.165, 2.28, 11.121], [10.283, 6.576, 14.144], [9.33, 5.596, 15.066], [0.232, 9.127, 11.973], [10.372, 3.571, 23.816], [3.401, 9.66, 18.196], [7.313, 1.692, 18.067], [10.37, 10.261, 22.29], [5.121, 9.143, 22.003], [6.956, 5.22, 20.132], [5.337, 6.562, 19.701], [5.12, 6.421, 21.804], [5.121, 3.891, 21.994], [6.869, 3.572, 23.813], [4.814, 8.177, 18.692], [8.62, 9.146, 21.997], [5.339, 1.306, 19.688], [6.871, 5.01, 22.284], [10.373, 6.377, 23.755], [10.368, 1.128, 23.767], [3.466, 0.263, 20.047], [1.62, 9.141, 21.998], [10.368, 5.153, 20.139], [3.394, 5.549, 20.145], [1.62, 7.669, 23.387], [1.496, 0.131, 18.258], [8.806, 9.621, 15.048], [8.622, 3.896, 22.001], [8.671, 9.932, 18.389], [2.927, 8.493, 16.517], [10.347, 6.978, 17.932], [6.787, 9.127, 18.224], [5.128, 1.17, 21.806], [8.621, 6.424, 21.801], [3.368, 8.817, 23.817], [6.807, 10.39, 20.137], [10.226, 7.785, 20.156], [0.313, 9.131, 16.421], [6.742, 3.853, 18.471], [1.621, 2.422, 23.392], [8.815, 6.366, 19.545], [5.12, 7.67, 23.39], [5.238, 0.025, 18.077], [3.151, 0.62, 16.324], [10.373, 5.008, 22.284], [3.371, 6.375, 23.759], [1.625, 6.418, 21.801], [10.369, 8.819, 23.814], [3.371, 10.256, 22.289], [0.036, 9.149, 18.652], [6.87, 6.378, 23.758], [6.871, 8.82, 23.816], [8.622, 1.176, 21.806], [1.344, 1.556, 19.675], [1.623, 3.889, 21.997], [2.005, 8.183, 18.912], [3.372, 3.569, 23.814], [3.372, 5.007, 22.284], [8.62, 7.674, 23.386], [5.122, 2.424, 23.388], [3.373, 1.127, 23.758], [8.564, 1.18, 19.688], [1.617, 1.169, 21.809], [7.174, 7.652, 19.493], [4.9, 2.894, 18.501], [6.871, 10.262, 22.291], [1.49, 7.105, 16.75], [10.342, 0.008, 20.234], [6.981, 2.608, 20.149], [8.621, 2.423, 23.393], [4.033, 0.668, 13.555], [2.36, 3.055, 19.098], [6.875, 1.129, 23.766], [7.59, 8.196, 16.529], [1.236, 6.437, 14.921], [1.413, 6.412, 19.709], [6.387, 5.657, 15.143], [3.88, 2.419, 12.891], [0.311, 6.536, 12.549], [10.069, 2.337, 19.177], [4.541, 1.248, 15.32], [5.178, 5.278, 18.189], [3.464, 6.021, 13.478], [2.197, 3.105, 13.183], [7.834, 6.294, 16.08], [2.221, 5.598, 17.841], [3.528, 4.328, 18.58], [10.429, 3.187, 15.806], [7.124, 3.247, 16.298], [6.503, 3.938, 14.662], [6.2, 0.775, 15.768], [1.864, 9.892, 15.704], [0.928, 1.185, 11.841], [9.516, 7.973, 14.26]]}, "structure_after_r2SCAN": {"cell_angstrom": [10.5, 10.5, 29.0], "elements": "O O O O O O Si Si O Si Si O Si Si O O O Si O O O O O Si O Si O O O O O O Si O O Si Si Si O Si O O O O Si O O O Si O O Si Si Si O Si O O O Si O Si O O O Si O O O Si O O O Hf O Hf O O Hf O O O O O Hf Hf O O O O O O Hf O Hf O O O O Hf O O O O O O Hf Hf Hf Hf O O Hf O O O Hf Hf O O O Hf O O O Hf Hf Hf O Hf O O O Hf Hf O O Hf O O O O O Hf O Ga O O Ga O Tl O Ga O Ga Tl O Ga O Ga O O", "tags": "010010110101110000001111100001100101110110010101000011100010001111111111211221122212122212112112111122211112121122222122212122222121121112112111111111111111111111", "positions_angstrom": [[6.141, 8.973, 7.478], [8.913, 7.462, 11.04], [9.391, 1.949, 9.238], [10.166, 5.298, 6.432], [0.853, 7.645, 10.022], [6.963, 2.756, 8.59], [8.338, 3.191, 9.345], [10.319, 0.132, 12.265], [1.742, 6.793, 5.66], [4.558, 8.877, 10.655], [8.683, 5.002, 7.038], [8.996, 0.406, 11.326], [8.673, 3.744, 12.336], [3.608, 9.675, 13.227], [5.403, 3.307, 6.633], [3.148, 7.397, 7.837], [1.824, 9.548, 8.161], [3.17, 6.574, 6.432], [3.683, 3.306, 8.61], [4.172, 9.455, 9.227], [6.826, 7.315, 12.722], [8.243, 5.401, 17.824], [8.967, 0.942, 16.067], [3.5, 3.41, 10.238], [6.76, 5.893, 10.546], [0.199, 6.823, 6.182], [8.494, 9.266, 6.754], [4.538, 7.1, 5.704], [6.724, 8.22, 5.183], [1.905, 3.404, 10.627], [7.903, 3.08, 13.58], [7.877, 6.436, 6.817], [0.592, 8.653, 8.748], [4.209, 4.804, 10.76], [10.077, 9.801, 9.231], [9.034, 0.418, 9.709], [10.503, 7.668, 11.418], [7.584, 1.602, 16.488], [7.638, 0.006, 8.992], [7.749, 6.522, 11.652], [4.905, 8.757, 13.701], [3.407, 5.007, 6.684], [8.854, 4.558, 8.611], [10.277, 3.437, 12.367], [5.357, 8.448, 6.121], [8.447, 5.335, 12.461], [4.016, 9.436, 6.463], [5.942, 9.376, 11.377], [8.147, 7.855, 5.972], [7.968, 3.675, 6.353], [6.979, 1.038, 6.645], [7.304, 10.127, 7.466], [1.217, 2.77, 11.969], [5.223, 5.855, 10.055], [4.997, 2.954, 14.448], [4.506, 4.257, 7.599], [0.11, 7.644, 7.584], [5.345, 5.358, 8.513], [7.419, 9.675, 13.709], [3.329, 9.028, 7.911], [9.567, 7.525, 5.204], [6.842, 2.643, 6.98], [8.035, 3.346, 10.91], [10.021, 0.305, 13.826], [3.378, 9.35, 11.669], [6.35, 8.852, 12.879], [4.591, 7.279, 10.456], [2.259, 9.454, 14.021], [4.243, 2.291, 11.144], [10.454, 6.616, 14.171], [9.467, 5.618, 15.036], [0.296, 9.134, 11.979], [10.609, 3.522, 23.865], [3.636, 9.594, 18.235], [7.541, 1.657, 18.11], [10.608, 10.213, 22.34], [5.358, 9.094, 22.052], [7.188, 5.166, 20.173], [5.583, 6.513, 19.753], [5.357, 6.372, 21.853], [5.358, 3.843, 22.043], [7.106, 3.523, 23.862], [5.042, 8.133, 18.767], [8.858, 9.098, 22.047], [5.563, 1.257, 19.733], [7.108, 4.961, 22.333], [10.61, 6.329, 23.805], [10.606, 1.079, 23.816], [3.706, 0.19, 20.095], [1.857, 9.093, 22.048], [10.603, 5.111, 20.183], [3.632, 5.507, 20.198], [1.857, 7.62, 23.437], [1.742, 0.086, 18.306], [8.892, 9.64, 15.023], [8.859, 3.848, 22.051], [8.895, 9.895, 18.432], [3.17, 8.406, 16.532], [10.516, 6.938, 17.967], [7.018, 9.09, 18.293], [5.366, 1.122, 21.856], [8.858, 6.375, 21.85], [3.605, 8.769, 23.867], [7.034, 10.345, 20.182], [10.472, 7.732, 20.197], [0.567, 9.066, 16.503], [6.961, 3.812, 18.518], [1.858, 2.374, 23.441], [9.061, 6.321, 19.574], [5.357, 7.622, 23.44], [5.471, -0.019, 18.112], [3.399, 0.545, 16.355], [10.61, 4.959, 22.334], [3.608, 6.326, 23.809], [1.862, 6.37, 21.851], [10.606, 8.77, 23.864], [3.608, 10.207, 22.339], [0.265, 9.112, 18.689], [7.107, 6.329, 23.808], [7.108, 8.771, 23.865], [8.859, 1.127, 21.856], [1.582, 1.498, 19.734], [1.86, 3.84, 22.047], [2.214, 8.118, 18.911], [3.609, 3.52, 23.864], [3.609, 4.959, 22.334], [8.857, 7.625, 23.435], [5.359, 2.375, 23.438], [3.61, 1.078, 23.808], [8.803, 1.145, 19.736], [1.854, 1.12, 21.858], [7.411, 7.597, 19.525], [5.135, 2.856, 18.541], [7.108, 10.213, 22.34], [1.668, 7.053, 16.791], [10.577, -0.049, 20.283], [7.208, 2.557, 20.195], [8.858, 2.375, 23.442], [4.193, 0.684, 13.563], [2.641, 2.993, 19.226], [7.112, 1.08, 23.816], [7.764, 8.177, 16.542], [1.381, 6.459, 14.958], [1.645, 6.363, 19.763], [6.585, 5.61, 15.192], [3.974, 2.44, 12.92], [0.371, 6.553, 12.563], [10.312, 2.29, 19.262], [4.75, 1.21, 15.325], [5.398, 5.247, 18.228], [4.357, 6.25, 14.349], [2.25, 2.992, 13.21], [8.06, 6.282, 16.128], [2.426, 5.536, 17.892], [3.748, 4.289, 18.63], [10.552, 3.02, 15.334], [7.318, 3.213, 16.334], [6.691, 3.87, 14.7], [6.423, 0.756, 15.773], [2.096, 9.825, 15.766], [0.966, 1.18, 11.764], [9.7, 8.024, 14.325]]}, "run_times": ["melt and quench of 2 cells with the learned potential PET-MAD, 64 runs (162 atoms): 3,101 to 7,456 s each on 4 vCPUs (AMD EPYC, Intel Xeon).", "r²SCAN relaxation, 126 runs (162 atoms): 112 to 1,014 s each on 16 vCPUs (AMD EPYC, Intel Xeon).", "HSE06 single point, 4 runs (162 atoms): 435 to 557 s each on 16 vCPUs (AMD EPYC)."]}